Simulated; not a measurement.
{"formula": "BaVS3", "space_group": "Cmc2_1", "property": "piezoelectric response", "method": {"name": "r²SCAN, from the Berry phases and stresses of strained cells, the Born charges and the vibrations at Γ, at 0 K", "program": "dft", "known_error": "In our tests of r²SCAN on three crystals like wurtzite, d₃₃ was 2 to 20% from the measured one, and a soft crystal's coefficients, or those whose electrons' and atoms' parts largely cancel, can be much further off; none of those tests was on a magnet."}, "notes": ["The coefficients are the independent ones of one domain, in Voigt's notation, with x along a and y in the plane of a and b. e is for a held strain, and d for a free crystal.", "The remaining notes are on the crystal's structure and ground state.", "r²SCAN can choose the wrong magnetic order, or give one to a crystal that really has none."], "caution": "The crystal's structure or ground state is in some doubt; see the notes after the results.", "structure": {"cell": {"a": 6.791, "b": 11.896, "c": 5.778}, "sites": [["Ba", "4a", 0, 0.1653, 0], ["V", "4a", 0, 0.4595, 0.3005], ["S", "4a", 0, 0.3039, 0.4879], ["S", "8b", 0.2332, 0.4354, 1.0026]], "relaxed_in": "r²SCAN", "starting_structure": "a measured one from the Crystallography Open Database"}, "values": {"largest_longitudinal_e_C_per_m2": null, "largest_longitudinal_d_pC_per_N": null, "largest_shear_d_pC_per_N": null, "size_of_hydrostatic_d_pC_per_N": null, "largest_longitudinal_g_mV_m_per_N": null, "largest_thickness_coupling_k2_percent": null, "largest_shear_thickness_coupling_k2_percent": null, "largest_clamped_film_e31f_C_per_m2": null, "largest_harvesting_figure_GPa": null, "e_C_per_m2": null, "d_pC_per_N": null}, "ground_state": {"method": "r²SCAN", "program": "dft", "energy_above_hull_meV_per_atom": 15, "magnetic_order": "antiferromagnetic", "kind_of_order_is_decided_in_this_method": false}, "notes_on_the_results": {"notes": ["No reliable coefficients were found. With the atoms free, the lowest eigenvalue of the elastic constants, which counts a shear's constant twice, is −18.1 GPa, and still −14.9 GPa with the vibrations and strains stiffened by their likely error, so in this method the structure is mechanically unstable. The lowest eigenvalue belongs to the strain ε₅, with x along a and y in the plane of a and b. What the strained cells gave in r²SCAN follows. Those numbers are for a cell that is held in this shape, and don't count as results. Elastic constants, with the atoms free and no field: C₁₁ = 78.7, C₁₂ = 25.2, C₁₃ = 7.6, C₂₂ = 44.2, C₂₃ = 7.4, C₃₃ = 81.0, C₄₄ = 3.6, C₅₅ = −9.0 and C₆₆ = 23.2 GPa. Piezoelectric stress coefficients, with x along a and y in the plane of a and b: e₁₅ = −0.19, e₂₄ = 0.00, e₃₁ = −0.50, e₃₂ = −0.19 and e₃₃ = −0.28 C/m².", "The remaining notes are on the crystal's structure and ground state.", "Its volume ends 7% larger than in the measured structure from which it began, which is beyond the usual error.", "The magnetic order is undecided, since the lowest states are too close to rank with confidence.", "The gap depends on the order: in r²SCAN and on the same k-points, another state, with a net moment of 1.0 μB per formula unit, has a gap that is 0.05 eV narrower.", "Without a U, the gap in r²SCAN of a compound with moments on an open d shell can be several times too narrow."]}, "run_times": {"this_property": ["r²SCAN finite-difference Γ-point phonons with their ground state (20 atoms, 100 k-points, spin-polarised): 45 min on 16 vCPUs (AMD EPYC).", "r²SCAN single point with Berry-phase polarisation, 40 runs (20 atoms, spin-polarised): from 2.1 min (168 k-points) to 6.6 min (224 k-points) on 16 vCPUs (AMD EPYC), summing to 3.0 h.", "HSE06 single point (20 atoms, 16 k-points, spin-polarised): 47 s on 16 vCPUs (AMD EPYC).", "HSE06 DFPT permittivity and Born charges with their ground state (20 atoms, 16 k-points, spin-polarised): 58 min on 32 vCPUs (AMD EPYC).", "PBEsol+U single point, 4 runs (20 atoms, spin-polarised): from 11 s (18 k-points, light settings) to 23 s (24 k-points) on 4 vCPUs (AMD EPYC), summing to 64 s.", "PBEsol+U single point (20 atoms, 100 k-points, spin-polarised): 16 s on 16 vCPUs (AMD EPYC).", "PBEsol+U search for the lowest filling of the orbitals, 2 runs (20 atoms, 8 k-points, spin-polarised, light settings): 7 to 17 s each on 4 vCPUs (AMD EPYC).", "PBEsol+U single point with band energies, 3 runs (20 atoms, 100 k-points, spin-polarised): from 26 s (bands at 42 k-points) to 43 s (bands at 72 k-points) on 16 vCPUs (AMD EPYC), summing to 1.7 min.", "PBEsol+U DFPT permittivity and Born charges with their ground state (20 atoms, 48 k-points, 256-point k-mesh for the field's response in a reduced basis, spin-polarised): 6.8 min on 16 vCPUs (AMD EPYC).", "Together these used 93 vCPU-hours."]}}